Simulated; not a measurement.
{"subject": "A step of wet etching: the Ge–Ge bond of Ge(OH)₂F–GeH₃, attacked in water by F⁻, with 3 further water molecules", "context": "The cluster is a free molecule that stands for one site of germanium, with no lattice to hold it. The etchant is met in ammonium fluoride and buffered HF. Clusters and etchants are crossed systematically, so this needn't be a workable etch, and one step's rate isn't a film's etch rate.", "cluster_smiles": "[OH][Ge:1]([OH])([F])[GeH3:2]", "etchant_smiles": "[F-:3]", "numbered_atoms": "1 is the centre, 2 leaves it, and 3 or an atom like it attacks. Protons on N, O, S and halogens are free to move, so the names are of the starting forms.", "total_charge": -1, "method": {"search": "A learned potential (OrbMol-v2), with a correction for the solvent that we fitted to DFT, searched at random for the complexes, intermediates and saddles, with protons passing directly or by way of the other molecules. It kept only paths on which the named etchant breaks the named bond, though a water may bind the centre too, and which leave the cluster's other bonds whole. So an attack by another of the molecules, on another bond or on a capping group may be faster. Most of that search ran on a quicker network that we taught to copy the potential, which then refined the lowest. All structures are closed shells, so no path by way of radicals, or of the solid's own electrons and holes, was searched.", "structures_and_vibrations": "B3LYP-D4 in PySCF, in a C-PCM continuum of water with SMD's radii (but at least 2 Å for metals), then converged the lowest candidates, followed each saddle downhill to both its ends by relaxations in short steps, and gave the vibrations, by differences of its forces. Its basis is def2-SVP on H to F, and def2-TZVP on heavier atoms without the main groups' f functions, with diffuse functions on N, chalcogens and halogens. Every structure, vibration and energy here is from DFT or beyond. ", "energies": "Final energies are single points by PySCF, in the def2-TZVPD basis with density fitting, in SMD's continuum of water at 25 °C, with SMD18's radii for Br and I and at least 2 Å for each metal. Elements past Kr have def2's scalar-relativistic core potentials, and there is no other relativity, no spin–orbit coupling and no counterpoise correction. The second continuum is C-PCM, with 1.2 times the van der Waals radii (1.32 Å for H, and at least 2.4 Å for metals) and no surface tensions. The values in a vacuum are on the same structures. There most ions with two or more negative charges don't bind their last electrons, which only the basis holds in. CCSD(T) is a composite estimate of its basis limit in a vacuum, with ωB97M-V's solvation energy added: Hartree–Fock in quadruple zeta, MP2's correlation extrapolated from triple and quadruple zeta (both by PySCF), and Psi4's DLPNO-CCSD(T) less its local MP2 in triple zeta, with its normal cut-offs, but for a tight one on pairs and looser ones on triples. The bases are jun-cc-pV(n+d)Z for H, B to F and Al to Cl, cc-pwCVnZ for the d block, and aug-cc-pwCVnZ less its highest diffuse shell for the heavier p block, with core potentials from Cu on. The d block's outer cores and the heavier p block's d shells are correlated, and other cores are frozen. On 14 small reactions of ours, the local approximation was 0.014 eV (0.6% of their mean size) from canonical CCSD(T) on average, and at most 0.04 eV (3%), and bound every complex a little too weakly.", "charges_and_bond_orders": "Charges, Wiberg's bond orders (both in intrinsic atomic orbitals) and frontier levels are ωB97M-V's in SMD. Atoms are numbered by their lines in that point's own structure, and angles are in degrees.", "free_energies": "A free energy adds to each method's energy the zero-point and thermal terms of a rigid rotor and harmonic oscillator, with Grimme's free-rotor entropy for soft modes, at 1 mol/L. Each state is the lowest arrangement that was found for it, with no symmetry number or entropy of conformers, so values are for one bond. Changes of conformer and of hydrogen bonds, the moves of protons away from an intermediate's centre or within the reactants' and products' complexes, and a metal's uptake of water are all taken to be fast.", "barriers_and_rates": "The barrier is the largest rise in free energy along the path, from the separate reactants, their complex, or any intermediate that is reached before that rise's top. B3LYP-D4, with estimated thermal terms, judges which minima off the path are so reached. But where such a minimum seemed deep enough to raise the barrier, and its way in lay within about 30 kJ/mol of that top, ωB97M-V at 25 °C settles it for all methods. Every method's barrier is along the path that is lowest by ωB97M-V, which needn't be its own lowest. Rates are Eyring's, with no tunnelling or recrossing. The continuum is that of pure water at 25 °C at every temperature, which is a rough stand-in for a hot or concentrated bath, and its own entropy is counted in the energy. Bringing molecules together costs a gas's entropy here, so a barrier from the separate reactants probably grows too fast with temperature, by roughly 15 kJ/mol in 100 K, and these rates give no reliable activation energy."}, "known_errors": "These calculations missed their check against measurements, in every method. On 31 measured rates of molecules in water, ωB97M-V's barriers are 13 kJ/mol (17%) off on average, which is over a hundredfold in rate. It orders 49 of 53 clearly different pairs of molecules' rates rightly, but its differences are about as far off as the measured ones are large. Against 19 etch rates of Si, Ge and their compounds, each taken as one site's barrier, it's 27 kJ/mol (30%) off, and orders only 16 of 21 clear pairs rightly, so it doesn't predict selectivities. Its 22 activation energies are 30 kJ/mol (51%) too low on average. No molecule tested an oxidation, fluoride's attack on Si, or any bond of Si or Ge but Si–O, and nothing tested HfO₂, ZrO₂, a low-k film or any III–V compound but AlN. For bonds of Ge, ωB97M-V rightly makes SiGe slower than Si in TMAH, but with a barrier 40 kJ/mol (46%) too high. That of Ge in H₂O₂ is 57 (83%) too high, which wrongly makes it slower than Si there, though it really etches far faster. In our own tests, three new searches in place of the one, with an earlier and less thorough way of following them up, moved 102 barriers by 4 kJ/mol (6%) on average, 13 of them by over 10, and by at most 26. Converging and vibrating the structures again in a triple-zeta basis on every atom moved 21 smaller cases' barriers by 1.2 kJ/mol (1.4%) on average, and by at most 4. The forces leave out the grid's response. Adding it, on a finer grid, moved 34 structures' free energies by 0.3 kJ/mol on average (0.4% of a typical barrier), and by at most 3.", "separate_reactants": {"about": "The zero of every level is the cluster alone at 1 mol/L, and the etchant together with its waters at 1 mol/L, each in the continuum.", "cluster": {"centre": "Ge2", "centre's_charge": 1.41, "centre's_neighbours": [{"atoms": "Ge2–Ge5", "group": "GeH₃, which leaves", "length_ang": 2.443, "bond_order": 0.9, "charge": 0.3}, {"atoms": "Ge2–O1", "group": "OH", "length_ang": 1.79, "bond_order": 0.78, "charge": -0.87, "hydrogen_bonds_accepted": 0, "angle_from_the_leaving_atom": 120}, {"atoms": "Ge2–O3", "group": "OH", "length_ang": 1.791, "bond_order": 0.78, "charge": -0.87, "hydrogen_bonds_accepted": 0, "angle_from_the_leaving_atom": 121}, {"atoms": "Ge2–F4", "group": "F", "length_ang": 1.803, "bond_order": 0.58, "charge": -0.61, "hydrogen_bonds_accepted": 0, "angle_from_the_leaving_atom": 109}], "highest_filled_eV": -10.371, "lowest_empty_eV": 0.717}, "etchant_with_its_waters": {"molecules": "F⁻ + 3 H₂O", "highest_filled_eV": -11.043, "imaginary_modes_counted_as_real_per_cm": ["44i"]}}, "mechanism": "associative: the centre takes a new group, and the bond breaks afterwards", "lowest_path_found": [{"point": "the reactants' complex", "molecules": "Ge₂H₅O₂F + F⁻ + 3 H₂O", "free_energy_at_25_C_kJ_per_mol": {"ωB97M-V": 13.6, "PBE0-D3(BJ)": 11.8, "r²SCAN-D4": 7.4, "LC-ωPBE-D3(BJ)": 17.5, "ωB97M-V in C-PCM": 8.4}, "energy_without_thermal_terms_by_ωB97M-V_kJ_per_mol": -52.3, "centre": "Ge2", "centre's_charge": 1.36, "centre's_neighbours": [{"atoms": "Ge2–Ge5", "group": "GeH₃, which leaves", "length_ang": 2.432, "bond_order": 0.93, "charge": 0.31}, {"atoms": "Ge2–O1", "group": "OH", "length_ang": 1.782, "bond_order": 0.82, "charge": -0.9, "hydrogen_bonds_accepted": 0, "angle_from_the_leaving_atom": 115}, {"atoms": "Ge2–O3", "group": "OH", "length_ang": 1.779, "bond_order": 0.83, "charge": -0.9, "hydrogen_bonds_accepted": 0, "angle_from_the_leaving_atom": 115}, {"atoms": "Ge2–F4", "group": "F", "length_ang": 1.823, "bond_order": 0.55, "charge": -0.59, "hydrogen_bonds_accepted": 1, "angle_from_the_leaving_atom": 109}]}, {"point": "saddle 1", "what": "Between the two ends of its descents, Ge2–O7 forms and H11 moves from O9 to O3.", "unstable_mode_per_cm": "485i", "that_mode_mostly_changes": ["O9–H11", "O3–H11"], "free_energy_at_25_C_kJ_per_mol": {"ωB97M-V": 109.6, "PBE0-D3(BJ)": 103.9, "r²SCAN-D4": 92.7, "LC-ωPBE-D3(BJ)": 113.8, "ωB97M-V in C-PCM": 96.6}, "energy_without_thermal_terms_by_ωB97M-V_kJ_per_mol": 54.0, "centre": "Ge2", "centre's_charge": 1.33, "centre's_neighbours": [{"atoms": "Ge2–Ge5", "group": "GeH₃, which leaves", "length_ang": 2.433, "bond_order": 0.91, "charge": 0.28}, {"atoms": "Ge2–O1", "group": "OH", "length_ang": 1.816, "bond_order": 0.72, "charge": -0.89, "hydrogen_bonds_accepted": 0, "angle_from_the_leaving_atom": 123}, {"atoms": "Ge2–O3", "group": "OH", "length_ang": 1.755, "bond_order": 0.9, "charge": -0.97, "hydrogen_bonds_accepted": 0, "angle_from_the_leaving_atom": 123}, {"atoms": "Ge2–F4", "group": "F", "length_ang": 1.983, "bond_order": 0.37, "charge": -0.6, "hydrogen_bonds_accepted": 1, "angle_from_the_leaving_atom": 91}, {"atoms": "Ge2–O7", "group": "OH₂", "length_ang": 2.191, "bond_order": 0.3, "charge": -0.73, "hydrogen_bonds_accepted": 0, "angle_from_the_leaving_atom": 90}], "other_changing_bonds": [{"atoms": "O3–H11", "length_ang": 1.133, "bond_order": 0.51}, {"atoms": "O9–H11", "length_ang": 1.313, "bond_order": 0.35}], "other_imaginary_modes_counted_as_real_per_cm": ["6i"]}, {"point": "intermediate 1", "what": "an adduct", "molecules": "Ge₂H₇O₃F + F⁻ + 2 H₂O", "free_energy_at_25_C_kJ_per_mol": {"ωB97M-V": 34.9, "PBE0-D3(BJ)": 37.0, "r²SCAN-D4": 26.9, "LC-ωPBE-D3(BJ)": 41.6, "ωB97M-V in C-PCM": 22.2}, "energy_without_thermal_terms_by_ωB97M-V_kJ_per_mol": -42.6, "centre": "Ge2", "centre's_charge": 1.37, "centre's_neighbours": [{"atoms": "Ge2–Ge5", "group": "GeH₃, which leaves", "length_ang": 2.438, "bond_order": 0.9, "charge": 0.27}, {"atoms": "Ge2–O1", "group": "OH₂", "length_ang": 2.24, "bond_order": 0.28, "charge": -0.74, "hydrogen_bonds_accepted": 0, "angle_from_the_leaving_atom": 87}, {"atoms": "Ge2–O3", "group": "OH", "length_ang": 1.791, "bond_order": 0.78, "charge": -0.9, "hydrogen_bonds_accepted": 0, "angle_from_the_leaving_atom": 124}, {"atoms": "Ge2–F4", "group": "F", "length_ang": 1.864, "bond_order": 0.49, "charge": -0.65, "hydrogen_bonds_accepted": 0, "angle_from_the_leaving_atom": 97}, {"atoms": "Ge2–O7", "group": "OH", "length_ang": 1.821, "bond_order": 0.71, "charge": -0.85, "hydrogen_bonds_accepted": 1, "angle_from_the_leaving_atom": 122}]}, {"point": "saddle 2", "what": "Between the two ends of its descents, Ge2–F6 forms.", "unstable_mode_per_cm": "164i", "that_mode_mostly_changes": ["Ge2–F6"], "free_energy_at_25_C_kJ_per_mol": {"ωB97M-V": 108.7, "PBE0-D3(BJ)": 114.9, "r²SCAN-D4": 100.3, "LC-ωPBE-D3(BJ)": 118.0, "ωB97M-V in C-PCM": 92.4}, "energy_without_thermal_terms_by_ωB97M-V_kJ_per_mol": 28.5, "centre": "Ge2", "centre's_charge": 1.38, "centre's_neighbours": [{"atoms": "Ge2–Ge5", "group": "GeH₃, which leaves", "length_ang": 2.439, "bond_order": 0.89, "charge": 0.2}, {"atoms": "Ge2–O1", "group": "OH₂", "length_ang": 2.121, "bond_order": 0.34, "charge": -0.72, "hydrogen_bonds_accepted": 0, "angle_from_the_leaving_atom": 97}, {"atoms": "Ge2–O3", "group": "OH", "length_ang": 1.84, "bond_order": 0.71, "charge": -0.91, "hydrogen_bonds_accepted": 0, "angle_from_the_leaving_atom": 104}, {"atoms": "Ge2–F4", "group": "F", "length_ang": 1.87, "bond_order": 0.49, "charge": -0.65, "hydrogen_bonds_accepted": 0, "angle_from_the_leaving_atom": 103}, {"atoms": "Ge2–F6", "group": "F", "length_ang": 2.43, "bond_order": 0.17, "charge": -0.77, "hydrogen_bonds_accepted": 1, "angle_from_the_leaving_atom": 163}, {"atoms": "Ge2–O9", "group": "OH", "length_ang": 1.866, "bond_order": 0.63, "charge": -0.85, "hydrogen_bonds_accepted": 1, "angle_from_the_leaving_atom": 104}]}, {"point": "intermediate 2", "what": "an adduct", "molecules": "Ge₂H₇O₃F₂⁻ + 2 H₂O", "free_energy_at_25_C_kJ_per_mol": {"ωB97M-V": 58.7, "PBE0-D3(BJ)": 67.5, "r²SCAN-D4": 51.5, "LC-ωPBE-D3(BJ)": 71.3, "ωB97M-V in C-PCM": 40.8}, "energy_without_thermal_terms_by_ωB97M-V_kJ_per_mol": -15.0, "centre": "Ge2", "centre's_charge": 1.42, "centre's_neighbours": [{"atoms": "Ge2–Ge5", "group": "GeH₃, which leaves", "length_ang": 2.462, "bond_order": 0.86, "charge": 0.17}, {"atoms": "Ge2–O1", "group": "OH₂", "length_ang": 2.342, "bond_order": 0.22, "charge": -0.74, "hydrogen_bonds_accepted": 0, "angle_from_the_leaving_atom": 90}, {"atoms": "Ge2–O3", "group": "OH", "length_ang": 1.886, "bond_order": 0.62, "charge": -0.94, "hydrogen_bonds_accepted": 0, "angle_from_the_leaving_atom": 93}, {"atoms": "Ge2–F4", "group": "F", "length_ang": 1.858, "bond_order": 0.49, "charge": -0.65, "hydrogen_bonds_accepted": 0, "angle_from_the_leaving_atom": 100}, {"atoms": "Ge2–F6", "group": "F", "length_ang": 1.876, "bond_order": 0.48, "charge": -0.65, "hydrogen_bonds_accepted": 0, "angle_from_the_leaving_atom": 169}, {"atoms": "Ge2–O9", "group": "OH", "length_ang": 1.908, "bond_order": 0.58, "charge": -0.88, "hydrogen_bonds_accepted": 1, "angle_from_the_leaving_atom": 94}]}, {"point": "saddle 3", "what": "Between the two ends of its descents, Ge2–Ge5 breaks.", "unstable_mode_per_cm": "97i", "that_mode_mostly_changes": ["Ge2–Ge5"], "free_energy_at_25_C_kJ_per_mol": {"ωB97M-V": 140.2, "PBE0-D3(BJ)": 145.6, "r²SCAN-D4": 129.0, "LC-ωPBE-D3(BJ)": 164.6, "ωB97M-V in C-PCM": 116.7}, "energy_without_thermal_terms_by_ωB97M-V_kJ_per_mol": 65.7, "centre": "Ge2", "centre's_charge": 1.78, "centre's_neighbours": [{"atoms": "Ge2–Ge5", "group": "GeH₃, which leaves", "length_ang": 3.447, "bond_order": 0.12, "charge": -0.36}, {"atoms": "Ge2–O1", "group": "OH", "length_ang": 1.794, "bond_order": 0.75, "charge": -0.86, "hydrogen_bonds_accepted": 0, "angle_from_the_leaving_atom": 76}, {"atoms": "Ge2–O3", "group": "OH", "length_ang": 1.807, "bond_order": 0.72, "charge": -0.85, "hydrogen_bonds_accepted": 1, "angle_from_the_leaving_atom": 72}, {"atoms": "Ge2–F4", "group": "F", "length_ang": 1.779, "bond_order": 0.59, "charge": -0.6, "hydrogen_bonds_accepted": 0, "angle_from_the_leaving_atom": 174}, {"atoms": "Ge2–F6", "group": "F", "length_ang": 1.833, "bond_order": 0.52, "charge": -0.63, "hydrogen_bonds_accepted": 0, "angle_from_the_leaving_atom": 87}, {"atoms": "Ge2–O9", "group": "OH₂", "length_ang": 2.022, "bond_order": 0.4, "charge": -0.7, "hydrogen_bonds_accepted": 0, "angle_from_the_leaving_atom": 93}]}, {"point": "intermediate 3", "what": "an intermediate with the bond broken and a new group on the centre", "molecules": "GeH₄O₃F₂ + GeH₃⁻ + 2 H₂O", "free_energy_at_25_C_kJ_per_mol": {"ωB97M-V": 111.3, "PBE0-D3(BJ)": 114.1, "r²SCAN-D4": 96.5, "LC-ωPBE-D3(BJ)": 130.9, "ωB97M-V in C-PCM": 87.2}, "energy_without_thermal_terms_by_ωB97M-V_kJ_per_mol": 43.5, "centre": "Ge2", "centre's_charge": 1.83, "centre's_neighbours": [{"atoms": "Ge2–Ge5", "group": "GeH₃, which leaves", "length_ang": 4.389, "bond_order": 0, "charge": -0.34}, {"atoms": "Ge2–O1", "group": "OH", "length_ang": 1.793, "bond_order": 0.73, "charge": -0.84, "hydrogen_bonds_accepted": 1, "angle_from_the_leaving_atom": 67}, {"atoms": "Ge2–O3", "group": "OH", "length_ang": 1.783, "bond_order": 0.76, "charge": -0.87, "hydrogen_bonds_accepted": 0, "angle_from_the_leaving_atom": 74}, {"atoms": "Ge2–F4", "group": "F", "length_ang": 1.779, "bond_order": 0.59, "charge": -0.59, "hydrogen_bonds_accepted": 0, "angle_from_the_leaving_atom": 128}, {"atoms": "Ge2–F6", "group": "F", "length_ang": 1.834, "bond_order": 0.53, "charge": -0.63, "hydrogen_bonds_accepted": 0, "angle_from_the_leaving_atom": 142}, {"atoms": "Ge2–O9", "group": "OH₂", "length_ang": 1.95, "bond_order": 0.46, "charge": -0.7, "hydrogen_bonds_accepted": 0, "angle_from_the_leaving_atom": 42}]}, {"point": "saddle 4", "what": "Between the two ends of its descents, H16 moves from O7 to Ge5 and H19 moves from O9 to O7.", "unstable_mode_per_cm": "423i", "that_mode_mostly_changes": ["O9–H19", "O7–H19"], "free_energy_at_25_C_kJ_per_mol": {"ωB97M-V": 122.6, "PBE0-D3(BJ)": 121.9, "r²SCAN-D4": 103.3, "LC-ωPBE-D3(BJ)": 138.3, "ωB97M-V in C-PCM": 103.4}, "energy_without_thermal_terms_by_ωB97M-V_kJ_per_mol": 63.4, "centre": "Ge2", "centre's_charge": 1.82, "centre's_neighbours": [{"atoms": "Ge2–Ge5", "group": "GeH₃, which leaves", "length_ang": 6.063, "bond_order": 0, "charge": -0.33}, {"atoms": "Ge2–O1", "group": "OH", "length_ang": 1.796, "bond_order": 0.73, "charge": -0.89, "hydrogen_bonds_accepted": 0, "angle_from_the_leaving_atom": 101}, {"atoms": "Ge2–O3", "group": "OH", "length_ang": 1.795, "bond_order": 0.74, "charge": -0.89, "hydrogen_bonds_accepted": 0, "angle_from_the_leaving_atom": 136}, {"atoms": "Ge2–F4", "group": "F", "length_ang": 1.858, "bond_order": 0.48, "charge": -0.65, "hydrogen_bonds_accepted": 0, "angle_from_the_leaving_atom": 88}, {"atoms": "Ge2–F6", "group": "F", "length_ang": 1.834, "bond_order": 0.5, "charge": -0.65, "hydrogen_bonds_accepted": 0, "angle_from_the_leaving_atom": 90}, {"atoms": "Ge2–O9", "group": "OH", "length_ang": 1.826, "bond_order": 0.63, "charge": -0.78, "hydrogen_bonds_accepted": 1, "angle_from_the_leaving_atom": 18}], "other_changing_bonds": [{"atoms": "Ge5–H16", "length_ang": 2.183, "bond_order": 0.24}, {"atoms": "O7–H16", "length_ang": 1.043, "bond_order": 0.64}, {"atoms": "O7–H19", "length_ang": 1.163, "bond_order": 0.46}, {"atoms": "O9–H19", "length_ang": 1.255, "bond_order": 0.37}]}, {"point": "the products' complex", "molecules": "GeH₃O₃F₂⁻ + GeH₄ + 2 H₂O", "free_energy_at_25_C_kJ_per_mol": {"ωB97M-V": -7.8, "PBE0-D3(BJ)": 9.0, "r²SCAN-D4": -11.3, "LC-ωPBE-D3(BJ)": -1.2, "ωB97M-V in C-PCM": -24.4}, "energy_without_thermal_terms_by_ωB97M-V_kJ_per_mol": -72.6, "centre": "Ge2", "centre's_charge": 1.8, "centre's_neighbours": [{"atoms": "Ge2–Ge5", "group": "GeH₄, which leaves", "length_ang": 4.537, "bond_order": 0, "charge": 0.39}, {"atoms": "Ge2–O1", "group": "OH", "length_ang": 1.809, "bond_order": 0.69, "charge": -0.85, "hydrogen_bonds_accepted": 1}, {"atoms": "Ge2–O3", "group": "OH", "length_ang": 1.799, "bond_order": 0.73, "charge": -0.89, "hydrogen_bonds_accepted": 0}, {"atoms": "Ge2–F4", "group": "F", "length_ang": 1.833, "bond_order": 0.5, "charge": -0.65, "hydrogen_bonds_accepted": 0}, {"atoms": "Ge2–F6", "group": "F", "length_ang": 1.874, "bond_order": 0.47, "charge": -0.66, "hydrogen_bonds_accepted": 0}, {"atoms": "Ge2–O9", "group": "OH", "length_ang": 1.806, "bond_order": 0.7, "charge": -0.85, "hydrogen_bonds_accepted": 1}]}], "barrier": {"at_25_C_kJ_per_mol": {"ωB97M-V": 140.2, "PBE0-D3(BJ)": 145.6, "r²SCAN-D4": 129.0, "LC-ωPBE-D3(BJ)": 164.6, "ωB97M-V in C-PCM": 124.7}, "range_over_the_methods_kJ_per_mol": 39.9, "that_range_as_percent_of_ωB97M-V's_barrier": 28, "by_ωB97M-V_it_runs": "from the separate reactants to saddle 3", "its_parts_by_ωB97M-V_kJ_per_mol": {"energy_in_a_vacuum": -28.8, "the_continuum": 94.5, "zero_point_energy": 10.9, "thermal_enthalpy": -6.0, "minus_T_times_entropy": 69.6}, "the_same_rise_by_the_structures'_B3LYP-D4_kJ_per_mol": 175.0}, "rates": [{"celsius": 25, "barrier_by_ωB97M-V_kJ_per_mol": 140.2, "log10_of_the_rate_per_second_with_1_mol_per_L_of_etchant": {"ωB97M-V": -11.8, "PBE0-D3(BJ)": -12.7, "r²SCAN-D4": -9.8, "LC-ωPBE-D3(BJ)": -16.0, "ωB97M-V in C-PCM": -9.1}, "log10_of_the_dilute_rate_constant_from_the_separate_reactants_by_ωB97M-V_L_per_mol_s": -11.8}, {"celsius": 80, "barrier_by_ωB97M-V_kJ_per_mol": 152.4, "log10_of_the_rate_per_second_with_1_mol_per_L_of_etchant": {"ωB97M-V": -9.7, "PBE0-D3(BJ)": -10.5, "r²SCAN-D4": -8.0, "LC-ωPBE-D3(BJ)": -13.3, "ωB97M-V in C-PCM": -6.2}}], "another_path": {"mechanism": "associative: the centre takes a new group, and the bond breaks afterwards", "points": ["the reactants' complex", {"point": "saddle 5", "what": "Between the two ends of its descents, Ge2–F6 forms.", "unstable_mode_per_cm": "44i", "that_mode_mostly_changes": ["Ge2–F6"], "free_energy_at_25_C_kJ_per_mol": {"ωB97M-V": 17.5, "PBE0-D3(BJ)": 21.5, "r²SCAN-D4": 11.8, "LC-ωPBE-D3(BJ)": 24.7, "ωB97M-V in C-PCM": 6.8}, "energy_without_thermal_terms_by_ωB97M-V_kJ_per_mol": -53.0, "centre": "Ge2", "centre's_charge": 1.39, "centre's_neighbours": [{"atoms": "Ge2–Ge5", "group": "GeH₃, which leaves", "length_ang": 2.431, "bond_order": 0.9, "charge": 0.27}, {"atoms": "Ge2–O1", "group": "OH", "length_ang": 1.796, "bond_order": 0.77, "charge": -0.9, "hydrogen_bonds_accepted": 0, "angle_from_the_leaving_atom": 122}, {"atoms": "Ge2–O3", "group": "OH", "length_ang": 1.796, "bond_order": 0.77, "charge": -0.9, "hydrogen_bonds_accepted": 0, "angle_from_the_leaving_atom": 123}, {"atoms": "Ge2–F4", "group": "F", "length_ang": 1.824, "bond_order": 0.54, "charge": -0.63, "hydrogen_bonds_accepted": 0, "angle_from_the_leaving_atom": 104}, {"atoms": "Ge2–F6", "group": "F", "length_ang": 2.485, "bond_order": 0.14, "charge": -0.65, "hydrogen_bonds_accepted": 3, "angle_from_the_leaving_atom": 77}]}, {"point": "intermediate 4", "what": "an adduct", "molecules": "Ge₂H₅O₂F₂⁻ + 3 H₂O", "free_energy_at_25_C_kJ_per_mol": {"ωB97M-V": 9.0, "PBE0-D3(BJ)": 14.2, "r²SCAN-D4": 2.9, "LC-ωPBE-D3(BJ)": 17.9, "ωB97M-V in C-PCM": -8.1}, "energy_without_thermal_terms_by_ωB97M-V_kJ_per_mol": -68.6, "centre": "Ge2", "centre's_charge": 1.4, "centre's_neighbours": [{"atoms": "Ge2–Ge5", "group": "GeH₃, which leaves", "length_ang": 2.434, "bond_order": 0.9, "charge": 0.25}, {"atoms": "Ge2–O1", "group": "OH", "length_ang": 1.828, "bond_order": 0.7, "charge": -0.85, "hydrogen_bonds_accepted": 1, "angle_from_the_leaving_atom": 123}, {"atoms": "Ge2–O3", "group": "OH", "length_ang": 1.828, "bond_order": 0.69, "charge": -0.84, "hydrogen_bonds_accepted": 1, "angle_from_the_leaving_atom": 123}, {"atoms": "Ge2–F4", "group": "F", "length_ang": 1.902, "bond_order": 0.45, "charge": -0.68, "hydrogen_bonds_accepted": 0, "angle_from_the_leaving_atom": 93}, {"atoms": "Ge2–F6", "group": "F", "length_ang": 1.934, "bond_order": 0.41, "charge": -0.65, "hydrogen_bonds_accepted": 1, "angle_from_the_leaving_atom": 95}]}, {"point": "saddle 6", "what": "Between the two ends of its descents, Ge2–Ge5 breaks.", "unstable_mode_per_cm": "91i", "that_mode_mostly_changes": ["Ge2–Ge5"], "free_energy_at_25_C_kJ_per_mol": {"ωB97M-V": 140.9, "PBE0-D3(BJ)": 137.5, "r²SCAN-D4": 129.3, "LC-ωPBE-D3(BJ)": 162.9, "ωB97M-V in C-PCM": 117.7}, "energy_without_thermal_terms_by_ωB97M-V_kJ_per_mol": 73.0, "centre": "Ge2", "centre's_charge": 1.85, "centre's_neighbours": [{"atoms": "Ge2–Ge5", "group": "GeH₃, which leaves", "length_ang": 3.58, "bond_order": 0.11, "charge": -0.34}, {"atoms": "Ge2–O1", "group": "OH", "length_ang": 1.759, "bond_order": 0.82, "charge": -0.86, "hydrogen_bonds_accepted": 0, "angle_from_the_leaving_atom": 67}, {"atoms": "Ge2–O3", "group": "OH", "length_ang": 1.738, "bond_order": 0.87, "charge": -0.87, "hydrogen_bonds_accepted": 0, "angle_from_the_leaving_atom": 89}, {"atoms": "Ge2–F4", "group": "F", "length_ang": 1.771, "bond_order": 0.59, "charge": -0.56, "hydrogen_bonds_accepted": 1, "angle_from_the_leaving_atom": 82}, {"atoms": "Ge2–F6", "group": "F", "length_ang": 1.761, "bond_order": 0.62, "charge": -0.58, "hydrogen_bonds_accepted": 0, "angle_from_the_leaving_atom": 167}]}, {"point": "intermediate 5", "what": "an intermediate with the bond broken and a new group on the centre", "molecules": "GeH₂O₂F₂ + GeH₃⁻ + 3 H₂O", "free_energy_at_25_C_kJ_per_mol": {"ωB97M-V": 133.7, "PBE0-D3(BJ)": 128.1, "r²SCAN-D4": 118.9, "LC-ωPBE-D3(BJ)": 151.2, "ωB97M-V in C-PCM": 110.1}, "energy_without_thermal_terms_by_ωB97M-V_kJ_per_mol": 70.3, "centre": "Ge2", "centre's_charge": 1.89, "centre's_neighbours": [{"atoms": "Ge2–Ge5", "group": "GeH₃, which leaves", "length_ang": 4.221, "bond_order": 0, "charge": -0.34}, {"atoms": "Ge2–O1", "group": "OH", "length_ang": 1.747, "bond_order": 0.84, "charge": -0.85, "hydrogen_bonds_accepted": 1, "angle_from_the_leaving_atom": 44}, {"atoms": "Ge2–O3", "group": "OH", "length_ang": 1.738, "bond_order": 0.87, "charge": -0.88, "hydrogen_bonds_accepted": 0, "angle_from_the_leaving_atom": 79}, {"atoms": "Ge2–F4", "group": "F", "length_ang": 1.757, "bond_order": 0.63, "charge": -0.57, "hydrogen_bonds_accepted": 0, "angle_from_the_leaving_atom": 139}, {"atoms": "Ge2–F6", "group": "F", "length_ang": 1.754, "bond_order": 0.64, "charge": -0.57, "hydrogen_bonds_accepted": 0, "angle_from_the_leaving_atom": 115}]}, {"point": "saddle 7", "what": "Between the two ends of its descents, H11 moves from O3 to Ge5.", "unstable_mode_per_cm": "1162i", "that_mode_mostly_changes": ["O3–H11", "Ge5–H11"], "free_energy_at_25_C_kJ_per_mol": {"ωB97M-V": 138.8, "PBE0-D3(BJ)": 131.6, "r²SCAN-D4": 115.6, "LC-ωPBE-D3(BJ)": 152.9, "ωB97M-V in C-PCM": 119.2}, "energy_without_thermal_terms_by_ωB97M-V_kJ_per_mol": 85.3, "centre": "Ge2", "centre's_charge": 1.85, "centre's_neighbours": [{"atoms": "Ge2–Ge5", "group": "GeH₃, which leaves", "length_ang": 4.119, "bond_order": 0, "charge": -0.13}, {"atoms": "Ge2–O1", "group": "OH", "length_ang": 1.75, "bond_order": 0.84, "charge": -0.89, "hydrogen_bonds_accepted": 0, "angle_from_the_leaving_atom": 84}, {"atoms": "Ge2–O3", "group": "OH", "length_ang": 1.724, "bond_order": 0.94, "charge": -0.92, "hydrogen_bonds_accepted": 1, "angle_from_the_leaving_atom": 43}, {"atoms": "Ge2–F4", "group": "F", "length_ang": 1.761, "bond_order": 0.63, "charge": -0.57, "hydrogen_bonds_accepted": 0, "angle_from_the_leaving_atom": 107}, {"atoms": "Ge2–F6", "group": "F", "length_ang": 1.779, "bond_order": 0.59, "charge": -0.56, "hydrogen_bonds_accepted": 1, "angle_from_the_leaving_atom": 148}], "other_changing_bonds": [{"atoms": "O3–H11", "length_ang": 1.223, "bond_order": 0.4}, {"atoms": "Ge5–H11", "length_ang": 1.87, "bond_order": 0.52}]}, "the products' complex"], "barrier_at_25_C_kJ_per_mol": {"ωB97M-V": 140.9, "PBE0-D3(BJ)": 137.5, "r²SCAN-D4": 129.3, "LC-ωPBE-D3(BJ)": 162.9, "ωB97M-V in C-PCM": 127.2}}, "net_reaction": {"about": "That bond's reaction with the neutral reagent, between separate molecules in the continuum with no explicit water, each at 1 mol/L but for water, which is pure. Against eight measured equilibria, ωB97M-V's net reactions are 28 kJ/mol (109%) too favourable for the four in which HF replaces a borate's OH, and 6 (47%) off on average for the rest. Against the NBS tables (Wagman et al., J. Phys. Chem. Ref. Data 11, Suppl. 2, 1982), ωB97M-V in SMD hydrates a lone HF 14 kJ/mol (43%) too weakly, and a water 4 kJ/mol (16%) too strongly, which by itself makes the side with HF too high.", "smiles": "F + [OH][Ge]([OH])([F])[GeH3] >> [GeH4] + [OH][Ge]([OH])([F])[F]", "free_energy_at_25_C_kJ_per_mol": {"ωB97M-V": -14.1, "PBE0-D3(BJ)": -4.3, "r²SCAN-D4": -18.3, "LC-ωPBE-D3(BJ)": -13.7, "CCSD(T)": -9.3, "ωB97M-V in C-PCM": -21.0}, "energy_without_thermal_terms_by_ωB97M-V_kJ_per_mol": -3.9}, "other_saddles_or_held_points": {"about": "These are the structures' own B3LYP-D4 energies, with no thermal terms, above the reactants' complex. None is on the paths above.", "list": [{"between": ["intermediate 4", "an adduct"], "is_a_saddle": true, "energy_kJ_per_mol": 85.9, "changing_bonds_ang": ["Ge–F 2.68", "Ge–O 2.04"]}, {"between": ["the reactants' complex", "an adduct"], "is_a_saddle": true, "energy_kJ_per_mol": 89.0, "changing_bonds_ang": ["Ge–F 2.35", "F–H 1.73"]}, {"between": ["the reactants' complex", "an adduct"], "is_a_saddle": true, "energy_kJ_per_mol": 95.7, "changing_bonds_ang": ["Ge–O 2.15", "O–H 1.06", "O–H 1.46", "O–H 1.15", "O–H 1.29"]}, {"between": ["the products' complex", "an intermediate with the bond broken and a new group on the centre"], "is_a_saddle": true, "energy_kJ_per_mol": 130.2, "changing_bonds_ang": ["Ge–H 1.97", "O–H 1.15"]}, {"between": ["intermediate 3", "an intermediate with the bond broken and a new group on the centre"], "is_a_saddle": true, "energy_kJ_per_mol": 150.6, "changing_bonds_ang": ["O–H 1.21", "O–H 1.21"]}, {"between": ["the products' complex", "intermediate 4"], "is_a_saddle": true, "energy_kJ_per_mol": 158.3, "changing_bonds_ang": ["Ge–Ge 3.39", "Ge–O 1.95", "Ge–H 2.33"]}, {"between": ["intermediate 4", "intermediate 3"], "is_a_saddle": true, "energy_kJ_per_mol": 159.2, "changing_bonds_ang": ["Ge–Ge 3.46", "Ge–O 2.03"]}]}, "starts_in_the_search": 7906, "doubts": ["Some of these results are doubtful; see the notes after them."], "series": ["Ge–GeH₃, with OH or F on the centre, in which what changes is the number of F groups on the centre", "Ge(OH)₂F–GeH₃ with each etchant"], "structures_ang": {"the separate cluster": ["O 2.155 -0.549 -0.336", "Ge 0.568 0.272 -0.452", "O 1.123 1.946 -0.140", "F 0.246 0.279 -2.225", "Ge -1.378 -0.630 0.718", "H 2.073 -1.516 -0.297", "H 0.387 2.571 -0.043", "H -1.599 -2.041 0.162", "H -1.027 -0.641 2.210", "H -2.547 0.309 0.402"], "the reactants' complex": ["O -0.035 2.241 -0.247", "Ge -0.817 1.137 0.914", "O -1.218 -0.421 0.155", "F 0.556 0.706 2.032", "Ge -2.614 2.139 2.211", "F 0.718 -1.432 -1.257", "O 0.462 -3.717 -2.516", "O 1.440 0.916 -2.102", "O 2.284 -1.271 0.899", "H 0.529 1.771 -0.922", "H -0.481 -0.809 -0.401", "H -3.766 2.432 1.242", "H -2.056 3.424 2.833", "H -3.019 1.119 3.282", "H 0.555 -2.861 -2.020", "H 0.324 -4.386 -1.829", "H 2.388 1.008 -1.928", "H 1.215 -0.017 -1.830", "H 1.742 -1.383 0.081", "H 1.792 -0.597 1.401"], "saddle 1": ["O 1.693 0.126 -0.812", "Ge 0.047 0.733 -0.344", "O -1.204 -0.499 -0.349", "F -0.252 1.269 -2.230", "Ge -0.348 3.007 0.423", "F -1.641 0.086 -3.807", "O 0.770 0.175 1.648", "O 1.294 -2.383 1.628", "O -0.452 -2.821 -0.193", "H 1.799 0.221 -1.771", "H -0.855 -1.575 -0.276", "H 0.871 3.858 0.029", "H -1.611 3.537 -0.274", "H -0.531 3.015 1.949", "H 0.094 0.336 2.326", "H 0.988 -0.815 1.704", "H 0.581 -2.641 0.928", "H -1.199 -3.347 0.127", "H -1.081 0.553 -3.149", "H 1.038 -2.836 2.445"], "intermediate 1": ["O 1.000 0.813 0.035", "Ge -1.207 0.459 0.191", "O -1.091 -0.892 -0.980", "F -3.004 0.090 0.521", "Ge -1.498 2.796 -0.435", "F 2.568 -1.147 0.173", "O -0.720 -0.045 1.872", "O 1.341 -1.717 -2.028", "O 0.992 -2.286 1.969", "H 1.231 1.222 -0.814", "H -0.189 -1.088 -1.331", "H -0.401 3.193 -1.435", "H -1.385 3.640 0.845", "H -2.892 2.957 -1.062", "H -1.522 -0.252 2.378", "H 1.891 -1.587 -1.204", "H 1.268 -2.677 -2.138", "H 1.648 -1.944 1.312", "H 1.637 0.023 0.131", "H 0.333 -1.559 1.999"], "saddle 2": ["O -1.097 0.956 0.887", "Ge 0.946 0.938 0.317", "O 1.232 2.059 1.748", "F 2.539 1.484 -0.495", "Ge 1.489 -1.272 1.195", "F -0.180 3.040 -0.155", "O -2.610 -0.980 -0.162", "O -0.650 -1.875 -1.833", "O 0.280 0.603 -1.393", "H -1.230 1.849 0.474", "H -0.060 -2.513 -1.403", "H 2.142 -2.129 0.093", "H 0.208 -1.985 1.673", "H 2.467 -1.167 2.383", "H 0.800 2.891 1.479", "H -1.690 0.290 0.432", "H -1.977 -1.410 -0.792", "H -3.350 -0.679 -0.710", "H 0.951 0.894 -2.031", "H -0.210 -0.991 -1.706"], "intermediate 2": ["O -1.240 0.894 0.924", "Ge 0.904 1.281 0.064", "O 1.212 2.171 1.698", "F 2.492 1.858 -0.709", "Ge 1.642 -0.892 0.956", "F 0.010 2.835 -0.486", "O -2.264 -1.546 0.352", "O -0.648 -1.951 -1.784", "O 0.269 0.529 -1.571", "H -1.812 1.556 0.506", "H 0.094 -2.529 -1.553", "H 2.075 -1.859 -0.171", "H 0.539 -1.602 1.771", "H 2.859 -0.713 1.894", "H 0.907 3.089 1.634", "H -1.641 0.012 0.694", "H -3.178 -1.511 0.033", "H -1.719 -1.790 -0.442", "H -0.228 1.190 -2.077", "H -0.275 -1.023 -1.733"], "saddle 3": ["O -2.202 0.442 -0.248", "Ge -1.041 -0.544 -1.197", "O 0.478 -1.524 -1.176", "F -1.305 -0.287 -2.938", "Ge -0.244 -1.242 2.084", "F -2.144 -2.007 -1.147", "O 2.422 0.242 -2.032", "O 0.156 2.321 1.149", "O 0.040 1.165 -1.209", "H -2.921 -0.132 0.063", "H 0.074 1.574 1.779", "H -1.651 -1.596 2.747", "H -0.128 0.194 2.795", "H 0.640 -1.994 3.181", "H 0.604 -1.719 -0.216", "H 1.971 -0.585 -1.745", "H 3.149 0.367 -1.402", "H 1.027 2.708 1.336", "H 0.100 1.617 -0.309", "H 0.975 1.000 -1.515"], "intermediate 3": ["O -1.008 -0.954 -1.109", "Ge 0.519 -0.556 -1.959", "O 2.078 -1.356 -1.628", "F 0.461 0.853 -3.043", "Ge 0.982 -0.591 2.406", "F 0.129 -1.659 -3.371", "O -0.813 2.543 -0.116", "O -2.235 0.462 0.922", "O 0.988 0.701 -0.543", "H -1.535 -1.590 -1.620", "H -1.845 -0.096 0.209", "H 1.743 -0.100 3.718", "H 1.096 -2.148 2.727", "H -0.489 -0.426 3.025", "H 2.197 -2.116 -2.221", "H -0.527 3.178 0.559", "H -1.426 1.918 0.350", "H -1.727 0.209 1.715", "H 0.330 1.463 -0.416", "H 1.079 0.263 0.396"], "saddle 4": ["O 2.138 2.278 1.419", "Ge 0.442 2.333 0.832", "O -0.581 3.801 0.980", "F 0.994 2.830 -0.872", "Ge -0.276 -3.307 -1.272", "F -0.137 1.780 2.482", "O 0.566 -0.262 -1.897", "O -1.316 -1.105 1.570", "O -0.293 0.844 0.073", "H 2.739 2.529 0.699", "H -0.830 -1.267 2.394", "H -1.344 -4.175 -2.074", "H 0.729 -4.507 -0.979", "H -1.038 -3.422 0.136", "H -0.492 4.343 0.179", "H 0.319 -1.267 -1.771", "H 0.078 0.042 -2.683", "H -1.197 -1.923 1.046", "H 0.158 0.300 -0.964", "H -0.658 0.156 0.703"], "the products' complex": ["O -0.171 1.478 1.238", "Ge -0.170 1.874 -0.527", "O -0.630 3.523 -1.078", "F 1.572 2.425 -0.374", "Ge -1.255 -2.503 -0.022", "F -1.947 1.296 -0.669", "O 2.281 -1.101 -0.623", "O 1.803 -0.280 2.033", "O 0.350 0.626 -1.725", "H -1.032 1.104 1.484", "H 1.079 0.349 1.793", "H -0.136 -3.553 0.072", "H -1.299 -1.924 -1.447", "H -2.607 -3.171 0.292", "H -1.585 3.550 -1.251", "H -0.997 -1.377 0.990", "H 1.626 -0.520 -1.067", "H 1.360 -0.989 2.522", "H 2.169 -0.880 0.327", "H -0.411 0.074 -1.968"], "saddle 5": ["O -0.146 -1.303 2.171", "Ge -0.900 -1.418 0.545", "O -2.463 -0.533 0.512", "F -1.693 -3.026 0.883", "Ge 0.421 -1.821 -1.456", "F 0.147 0.793 0.112", "O -2.020 2.189 -0.116", "O 1.708 0.818 2.174", "O 1.610 1.729 -1.897", "H 0.550 -0.610 2.234", "H -2.378 0.421 0.292", "H -0.088 -0.889 -2.564", "H 0.242 -3.293 -1.868", "H 1.889 -1.531 -1.119", "H -2.146 2.750 0.663", "H -1.105 1.814 -0.022", "H 2.595 0.532 1.908", "H 1.207 0.936 1.325", "H 1.063 1.358 -1.161", "H 1.508 1.087 -2.615"], "intermediate 4": ["O 1.316 0.097 -0.961", "Ge 0.684 0.377 0.732", "O -1.141 0.407 0.834", "F 0.616 2.243 0.370", "Ge 2.129 0.686 2.666", "F 0.599 -1.546 0.909", "O -1.044 -2.865 -0.835", "O -2.532 1.008 -1.444", "O -0.725 -0.743 -2.676", "H 1.557 0.957 -1.341", "H -2.392 1.940 -1.671", "H 1.368 1.527 3.706", "H 2.528 -0.667 3.279", "H 3.387 1.449 2.216", "H -1.462 -0.485 1.043", "H -0.455 -2.467 -0.159", "H -1.023 -2.199 -1.557", "H -2.037 0.872 -0.597", "H -1.425 -0.119 -2.378", "H 0.053 -0.471 -2.136"], "saddle 6": ["O 1.454 1.876 2.344", "Ge 0.624 2.173 0.823", "O -1.089 2.035 0.561", "F 1.548 1.594 -0.572", "Ge 0.717 -1.298 1.693", "F 0.880 3.905 0.635", "O -1.466 -0.900 -2.536", "O 1.218 -0.868 -1.964", "O -2.250 -0.241 -0.004", "H 1.386 0.890 2.460", "H -1.463 1.115 0.362", "H 1.224 -2.295 2.830", "H -0.757 -1.915 1.613", "H 1.296 -2.162 0.479", "H -0.485 -0.876 -2.404", "H -1.653 -0.194 -3.173", "H 1.374 0.017 -1.588", "H 1.269 -1.452 -1.183", "H -1.822 -0.918 0.555", "H -2.004 -0.488 -0.932"], "intermediate 5": ["O 0.266 1.474 1.059", "Ge 1.882 1.309 0.417", "O 2.161 0.652 -1.167", "F 2.787 0.423 1.635", "Ge -2.010 1.415 -1.213", "F 2.708 2.857 0.434", "O 0.482 -1.273 -1.720", "O 0.487 -2.575 0.663", "O -0.497 -0.795 2.505", "H -0.462 1.515 0.321", "H 1.511 -0.094 -1.398", "H -3.570 1.281 -0.921", "H -2.152 2.438 -2.426", "H -1.924 0.108 -2.136", "H 0.422 -1.775 -0.865", "H -0.387 -0.839 -1.825", "H 0.090 -1.981 1.348", "H -0.050 -3.381 0.683", "H -1.465 -0.807 2.560", "H -0.280 0.048 2.047"], "saddle 7": ["O -1.946 -0.097 0.906", "Ge -0.915 1.306 1.078", "O 0.344 1.608 -0.061", "F -2.026 2.661 1.259", "Ge -0.330 0.802 -2.968", "F -0.232 1.265 2.720", "O 1.833 -0.832 0.215", "O -0.585 -1.962 -0.440", "O 1.649 -0.874 3.010", "H -1.475 -0.826 0.397", "H 0.058 1.324 -1.216", "H -0.721 -0.722 -3.141", "H -1.548 1.464 -3.718", "H 0.769 0.910 -4.093", "H 1.488 0.073 0.053", "H 1.837 -0.906 1.197", "H 0.330 -1.641 -0.232", "H -0.709 -1.731 -1.377", "H 1.186 -1.664 3.330", "H 0.991 -0.158 3.081"]}, "notes_on_the_results": {"doubts": ["The structures' own method gives a barrier 35 kJ/mol higher, so ωB97M-V's own saddle may lie elsewhere."]}, "run_times": ["search by a learned potential (OrbMol-v2) plus a model of solvation, 2 runs (10 to 20 atoms): 170 to 1,053 s each on 16 vCPUs (AMD EPYC, Intel Xeon).", "convergence of saddles, with the descents to their ends, by B3LYP-D4 in C-PCM water, in PySCF, 15 runs (20 atoms): 104 to 904 s each on 8 vCPUs (AMD EPYC, Intel Xeon).", "relaxation of the lowest candidates by B3LYP-D4 in C-PCM water, in PySCF, 8 runs (20 atoms): 49 to 503 s each on 8 vCPUs (AMD EPYC, Intel Xeon).", "vibrations by B3LYP-D4 in C-PCM water, in PySCF, 14 runs (20 atoms): 433 to 715 s each on 16 vCPUs (AMD EPYC, Intel Xeon).", "def2-TZVPD single points in PySCF, in four functionals in SMD water, and in ωB97M-V also in C-PCM and a vacuum, 22 runs (2 to 20 atoms): 11 to 1,212 s each on 4 vCPUs (AMD EPYC, Intel Xeon).", "search by a learned potential (OrbMol-v2) plus a model of solvation, 4 runs (2 to 10 atoms): 11 to 206 s each on 4 vCPUs (AMD EPYC).", "relaxation of the lowest candidates by B3LYP-D4 in C-PCM water, in PySCF, 5 runs (2 to 10 atoms): 12 to 233 s each on 4 vCPUs (AMD EPYC, Intel Xeon).", "vibrations by B3LYP-D4 in C-PCM water, in PySCF, 5 runs (2 to 10 atoms): 7 to 180 s each on 4 vCPUs (AMD EPYC, Intel Xeon)."]}